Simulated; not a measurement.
{"material": "a (111) superlattice of rock-salt MgO and BeO, with 5 and 1 planes of cations in turn, stress-free", "wanted": "its permittivity, soft modes and gap, as a capacitor's dielectric", "series": ["a (hkl) superlattice of rock-salt MgO and BeO, with 5 and 1 planes of cations in turn, stress-free: the layers' plane changes", "a (111) superlattice of rock-salt MgO and BeO, stress-free: the number of planes of each changes"], "method": "Plane-wave PAW DFT in VASP 6.6.1 (a patched build, r10), at 0 K and without spin, in a neutral periodic cell, Mg₂₀Be₄O₂₄. It has a cutoff of 600 eV, mostly the GW potentials, a correction for Pulay stress, and 36 k-points, moved a quarter of a step off Γ. The learned potential PET-MAD searched for distortions from 34 shaken starts, and PBEsol relaxed its lowest minimum. Each functional relaxed the atoms and the lattice itself, and went on downhill wherever a vibration at Γ was unstable, alone or with a strain, whose stiffness was taken from the learned potential. So only distortions with this cell's period were tried. PBEsol then relaxed the cell again from the lowest minimum of at least eight more searches, each four times as long as the first and from another seed. None ended in another form of this phase that was clearly lower. Lower forms may remain. Force constants are by central differences: along all 141 directions in PBEsol, and along the soft and polar ones (12 in r²SCAN+rVV10 and 9 in the LDA) in the others, with PBEsol's between the rest. Optical permittivities and Born charges are by perturbation theory, which VASP doesn't have for meta-GGAs. So each permittivity that is labelled r²SCAN+rVV10 has that functional's structure and forces, but PBEsol's optical part and Born charges on that structure. For fields of 1 MV/cm, the atoms are relaxed at fixed strain under the field's forces on their zero-field Born charges, with the symmetry that the field leaves. Gaps are on a finer mesh through Γ. A hybrid's is for the r²SCAN+rVV10 structure, as PBEsol's gap there plus the hybrid's change from it on a coarse mesh. The dielectric-dependent hybrid is PBE0 with its share of exact exchange set to 1 over PBEsol's mean optical permittivity there.", "definitions": "Permittivities are relative and at fixed strain, for one domain with classical ions at 0 K, and have no part from moving walls, hopping defects or carriers. a, b and c are the conventional axes of the ideal rock-salt structure, as this cell deforms them. Where it shears them, values along a, b and c are along the three perpendicular directions that lie nearest to them. A mean is a third of the trace. A numerical range is for every force constant being 0.1 eV/Å² stiffer or softer, and a permittivity is given as over a value where a direction that carries a dipole is too flat to resolve. The permittivity between two fields is the change in electric displacement over the change in field, each applied to the relaxed cell. An axis's soft mode is the lowest transverse vibration that gives at least a tenth of the ions' permittivity along it, or else the one that gives most. Where several give about a tenth, a slight change in the forces can change which that is. A negative frequency is an imaginary one. A polar distortion is one that allows a polarisation which the ions on their ideal sites wouldn't, and may be only a dopant's off-centring. Shifts are from the nearest ideal sites, less the anions' mean shift. Their polarisation has no part from the electrons, and includes that of the atoms that move around a dopant or vacancy, which isn't ferroelectricity. Space groups hold within 0.012 Å, and coordinations are Hoppe's effective ones. A cell's framework is the bonds of the cations on Mg's sites, up to 1.3 times each one's mean length. The cell counts as its phase while it keeps most of the ideal framework's bonds, gains few others, and keeps roughly its shape, so it may be tilted, distorted, or rebuilt around a dopant.", "known_errors": ["Against measurements, where the first method is judged by marks that were set beforehand. In these checks alone, a cell with any polar distortion counts as having a 1/ε of 0, since none of the measured crystals is ferroelectric.", "1/ε of rock-salt oxides at room temperature, in r²SCAN+rVV10, PBEsol and the LDA: 4 values are off by a mean 20%, 32% and 29%, or with signs −18%, −32% and −27% (mark 20%). That passes.", "1/ε between undoped oxides or their axes, in r²SCAN+rVV10, PBEsol and the LDA: 20 changes are off by 23%, 24% and 26% of their mean size (mark 50%); the sign is right in 20, 20 and 20 of 20 (mark 80%). That passes. Scored again afterwards, with each polar cell's own permittivity: 20 changes are off by 24%, 26% and 26% of their mean size; the sign is right in 20, 19 and 20 of 20.", "The permittivity in a field has no check against measurements for such oxides.", "Undoped oxides' soft modes at room temperature, in r²SCAN+rVV10, PBEsol and the LDA: 11 values are off by a mean 17%, 27% and 15%, or with signs −14%, −27% and −9% (mark 15%). That misses.", "Undoped oxides' lattice constants at room temperature, in r²SCAN+rVV10, PBEsol and the LDA: 12 values are off by a mean 0.2%, 0.3% and 1.2%, or with signs −0.2%, −0.3% and −1.2% (mark 0.5%). That passes.", "Undoped oxides' optical permittivity, which for the first method is PBEsol's on its structure, in r²SCAN+rVV10, PBEsol and the LDA: 7 values are off by a mean 15%, 16% and 15%, or with signs 15%, 16% and 15% (mark 10%). That misses.", "Undoped oxides' gaps, mostly optical ones, in HSE06, the dielectric-dependent hybrid, r²SCAN+rVV10, PBEsol and the LDA: 18 values are off by a mean 8%, 6%, 29%, 42% and 40%, or with signs −2.6%, 3.0%, −29%, −42% and −40% (mark 10%); 11 changes are off by 38%, 20%, 38%, 48% and 43% of their mean size (mark 50%); the sign is right in 10, 11, 10, 9 and 10 of 11 (mark 80%). That passes.", "No superlattice has a check against measurements.", "Measured films of about Mg₁₃Be₃O₁₆ have a permittivity of 18 (Lee and others), nearly twice MgO's, which this method misses: r²SCAN+rVV10 gives about 9.6, against MgO's 9.5.", "A finer k-mesh moved a soft mode's force constant by up to 0.1 eV/Å² in rutile, anatase and SrTiO₃, which is about 3% of a permittivity of 100, and 30% of one of 1,000. Equivalent axes can differ by as much. Four cases were repeated whole on finer meshes, which moved their gaps by under 1%.", "In the first 63 repeats in Quantum ESPRESSO, with other potentials, PBEsol's 1/ε differed by a median 3%. Soft crystals differed more: KTaO₃'s permittivity was about 330 here and 2,500 there, and BaO's 109 and 75.", "The learned potential slightly favours polar forms. Of the first 135 cells that were searched again from another seed, two ended lower, by 1 and 4 meV per formula unit. "], "static_permittivity_normal_to_the_layers": {"r²SCAN+rVV10": 8.76, "PBEsol": 9.28, "LDA": 8.72}, "static_permittivity_along_a_b_c": {"r²SCAN+rVV10": [10.7, 9.08, 9.22], "PBEsol": [11.4, 9.48, 9.62], "LDA": [10.5, 8.88, 8.99]}, "mean_static_permittivity": {"r²SCAN+rVV10": 9.68, "PBEsol": 10.2, "LDA": 9.45}, "principal_static_permittivities": {"r²SCAN+rVV10": [8.33, 9.9, 10.8], "PBEsol": [8.78, 10.3, 11.4], "LDA": [8.31, 9.52, 10.5]}, "optical_permittivity_along_a_b_c": {"PBEsol on the r²SCAN+rVV10 structure": [3.14, 3.13, 3.13], "PBEsol": [3.15, 3.15, 3.15], "LDA": [3.09, 3.09, 3.09]}, "normal to the layers": {"static_permittivity's_numerical_range": {"r²SCAN+rVV10": [8.71, 8.8], "PBEsol": [9.22, 9.34], "LDA": [8.67, 8.76]}, "permittivity_between_fields_of_±1_MV_per_cm": {"r²SCAN+rVV10": 8.76, "PBEsol": 9.28, "LDA": 8.73}, "polarisation_gained_in_each_field_uC_per_cm2": {"r²SCAN+rVV10": [0.69, 0.69], "PBEsol": [0.73, 0.73], "LDA": [0.68, 0.68]}, "energy_stored_in_each_field_J_per_cm3": {"r²SCAN+rVV10": [0.34, 0.34], "PBEsol": [0.37, 0.37], "LDA": [0.34, 0.34]}}, "soft_mode_along_a_b_c_per_cm": {"r²SCAN+rVV10": [264, 405, 405], "PBEsol": [248, 390, 390], "LDA": [264, 414, 414]}, "its_share_of_the_ions'_permittivity": {"r²SCAN+rVV10": [0.1, 0.15, 0.17], "PBEsol": [0.17, 0.18, 0.21], "LDA": [0.13, 0.13, 0.2]}, "the_cell's_lowest_and_highest_optical_vibration_per_cm": {"PBEsol": [112, 1024]}, "gap_eV": {"r²SCAN+rVV10": 5.84, "PBEsol": 4.77, "LDA": 5.16, "HSE06": 6.78, "dielectric-dependent hybrid": 8.23}, "dielectric-dependent_hybrid's_share_of_exact_exchange": 0.319, "space_group": {"r²SCAN+rVV10": "C2/m", "PBEsol": "C2/m", "LDA": "C2/m"}, "a_b_c_A": {"r²SCAN+rVV10": [4.294, 3.912, 4.256], "PBEsol": [4.319, 3.932, 4.278], "LDA": [4.264, 3.889, 4.231]}, "angles_deg": {"r²SCAN+rVV10": [90.6, 87.7, 92.3], "PBEsol": [90.5, 87.7, 92.3], "LDA": [90.5, 87.7, 92.3]}, "volume_per_formula_unit_A3": {"r²SCAN+rVV10": 17.84, "PBEsol": 18.13, "LDA": 17.51}, "mean_polar_shift_of_Mg_along_a_b_c_A": {"r²SCAN+rVV10": [0.0, 0.0, 0.0], "PBEsol": [0.0, 0.0, 0.0], "LDA": [0.0, 0.0, 0.0]}, "what_explains_them_in_r²SCAN+rVV10": {"by_element": {"Mg": {"mean_bond_A": 2.083, "shortest_bond_A": 2.024, "coordination": 6.0, "largest_shift_A": 0.55, "mean_PBEsol_born_charge_along_a_b_c_e": [1.97, 1.96, 1.96]}, "Be": {"mean_bond_A": 1.68, "shortest_bond_A": 1.566, "coordination": 3.6, "largest_shift_A": 0.88, "mean_PBEsol_born_charge_along_a_b_c_e": [1.63, 1.91, 1.91]}, "O": {"largest_shift_A": 0.75, "mean_PBEsol_born_charge_along_a_b_c_e": [-1.91, -1.95, -1.95]}}, "framework's_bonds": {"ideal": 144, "lost": 8, "new": 0}, "valence_edge": {"over_the_mean_potential_at_the_oxygen_cores_eV": 121.45, "elements'_shares": {"O": 0.98}}, "conduction_edge": {"over_the_mean_potential_at_the_oxygen_cores_eV": 127.29, "elements'_shares": {"O": 0.51, "Mg": 0.4, "Be": 0.09}}}, "changes": {"from": "rock-salt MgO, stress-free", "1000 over the mean static permittivity": {"r²SCAN+rVV10": -2.4, "PBEsol": -0.7, "LDA": -0.5, "methods_agree_on_the_sign": "too close to tell"}, "the gap, in eV": {"r²SCAN+rVV10": 0.09, "PBEsol": 0.12, "LDA": 0.12, "HSE06": 0.12, "dielectric-dependent hybrid": 0.12, "methods_agree_on_the_sign": "yes"}}, "r²SCAN+rVV10_structure": {"cell_A": [[4.208, -0.063, -4.17], [4.375, -3.993, 0.104], [-8.591, -7.619, -8.642]], "fractional_positions": {"Mg": "0.3025 0.8869 0.8356; 0.8025 0.3869 0.8356; 0.3020 0.3871 0.8371; 0.1668 0.1667 0.6664; 0.1665 0.6667 0.6670; 0.6665 0.1667 0.6670; 0.0314 0.4462 0.4962; 0.5314 0.9462 0.4962; 0.0308 0.9465 0.4978; 0.8020 0.8871 0.8371; 0.6668 0.6667 0.6664; 0.5308 0.4465 0.4978; 0.3928 0.7251 0.3311; 0.8928 0.2251 0.3311; 0.4015 0.2298 0.3228; 0.9318 0.6036 0.0105; 0.4318 0.1036 0.0105; 0.9406 0.1082 0.0023; 0.9015 0.7298 0.3228; 0.4406 0.6082 0.0023", "Be": "0.2584 0.0228 0.1954; 0.0750 0.8106 0.1380; 0.5750 0.3106 0.1380; 0.7584 0.5228 0.1954", "O": "0.9849 0.0272 0.7514; 0.1202 0.2481 0.9227; 0.6202 0.7481 0.9227; 0.1203 0.7467 0.9197; 0.6203 0.2467 0.9197; 0.3492 0.3068 0.5817; 0.4849 0.5272 0.7514; 0.4841 0.0265 0.7517; 0.9841 0.5265 0.7517; 0.0903 0.8795 0.2448; 0.2130 0.0866 0.4137; 0.7130 0.5866 0.4137; 0.8492 0.8068 0.5817; 0.8485 0.3062 0.5820; 0.3485 0.8062 0.5820; 0.2131 0.5852 0.4106; 0.7131 0.0852 0.4106; 0.2703 0.4816 0.0893; 0.5903 0.3795 0.2448; 0.5630 0.8518 0.2440; 0.0630 0.3518 0.2440; 0.7703 0.9816 0.0893; 0.7430 0.4539 0.0886; 0.2430 0.9539 0.0886"}}, "run_times": ["a search with the learned potential PET-MAD, 3 runs (8 to 48 atoms): 26 to 184 s each on 16 vCPUs (AMD EPYC).", "PBEsol relaxation in VASP, 4 runs (48 atoms): 229 to 409 s each on 32 vCPUs (AMD EPYC, Intel Xeon).", "PBEsol forces on displaced atoms in VASP, 39 runs (48 atoms): 275 to 753 s each on 32 vCPUs (AMD EPYC, Intel Xeon).", "r²SCAN+rVV10 relaxation in VASP (48 atoms): 1,250 s on 32 vCPUs (Intel Xeon).", "PBEsol permittivity and Born charges by perturbation theory in VASP, 2 runs (48 atoms): 1,559 to 3,330 s each on 32 vCPUs (AMD EPYC, Intel Xeon).", "r²SCAN+rVV10 forces on displaced atoms in VASP, 11 runs (48 atoms): 668 to 1,213 s each on 32 vCPUs (AMD EPYC, Intel Xeon).", "r²SCAN+rVV10 relaxation under constant forces in VASP (48 atoms): 1,083 s on 32 vCPUs (AMD EPYC).", "PBEsol relaxation under constant forces in VASP (48 atoms): 376 s on 32 vCPUs (AMD EPYC).", "LDA relaxation in VASP (48 atoms): 291 s on 32 vCPUs (Intel Xeon).", "LDA forces on displaced atoms in VASP, 7 runs (48 atoms): 240 to 367 s each on 32 vCPUs (AMD EPYC, Intel Xeon).", "LDA permittivity and Born charges by perturbation theory in VASP (48 atoms): 2,248 s on 32 vCPUs (AMD EPYC).", "LDA relaxation under constant forces in VASP (48 atoms): 507 s on 32 vCPUs (AMD EPYC).", "a search with the learned potential PET-MAD, 8 runs (48 atoms): 238 to 333 s each on 32 vCPUs (AMD EPYC).", "r²SCAN+rVV10 levels on a fine mesh in VASP (48 atoms): 224 s on 32 vCPUs (AMD EPYC).", "PBEsol levels on a fine mesh in VASP, 2 runs (48 atoms): 142 to 211 s each on 32 vCPUs (AMD EPYC).", "LDA levels on a fine mesh in VASP (48 atoms): 162 s on 32 vCPUs (AMD EPYC).", "HSE06 single point in VASP, 3 runs (8 to 48 atoms): 30 to 576 s each on 32 vCPUs (AMD EPYC).", "dielectric-dependent hybrid single point in VASP (48 atoms): 451 s on 32 vCPUs (Intel Xeon).", "PBEsol relaxation in VASP, 4 runs (8 to 16 atoms): 9 to 29 s each on 16 vCPUs (AMD EPYC, Intel Xeon).", "PBEsol forces on displaced atoms in VASP (16 atoms): 86 s on 16 vCPUs (AMD EPYC).", "r²SCAN+rVV10 relaxation in VASP, 2 runs (8 to 16 atoms): 57 to 439 s each on 16 vCPUs (AMD EPYC, Intel Xeon).", "PBEsol permittivity and Born charges by perturbation theory in VASP (16 atoms): 111 s on 16 vCPUs (Intel Xeon).", "r²SCAN+rVV10 forces on displaced atoms in VASP (16 atoms): 383 s on 16 vCPUs (AMD EPYC).", "LDA relaxation in VASP, 2 runs (8 to 16 atoms): 5 to 36 s each on 16 vCPUs (Intel Xeon).", "LDA forces on displaced atoms in VASP (16 atoms): 42 s on 16 vCPUs (AMD EPYC).", "PBEsol levels on a fine mesh in VASP, 2 runs (8 to 16 atoms): 25 to 38 s each on 16 vCPUs (AMD EPYC, Intel Xeon)."]}